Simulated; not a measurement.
{"what": "Modifying a surface, as before an etch: added Br, on a rearranged form of bare C54-TiSi₂(001)", "coverage": "12 Br atoms in the cell, which is 7.7 per nm², or 3/2 for each (1×1) cell of the unreconstructed face", "series": "The coverage changes, through 1, 6, 8, 12, 18 and 24 in the cell.", "method": "Plane-wave PAW DFT in our DFT code, with a smooth cutoff centred on 570 eV, a Γ-centred 3×3 mesh, a dipole correction, and Gaussian smearing of 0.2 eV, extrapolated to zero. Slabs and gases were relaxed in r²SCAN+rVV10. RPBE and rev-vdW-DF2 are single points on the r²SCAN+rVV10 structures and lattice, and of those only rev-vdW-DF2 has dispersion. The cell keeps the untreated lattice, so a modified layer can be strained. Energies have no zero-point, thermal or spin–orbit terms, and none is a barrier. Each slab's energy had a search for lower electronic states, spin-polarised ones included. Each gas is the lowest of a few shapes, in each functional's own lowest spin, which needn't be the measured ground state.", "starting_surface": "Ti₃₂Si₆₄, over 156.7 Å². The slab was cut from the bulk crystal, with 4 atomic layers. The lowest 2 are held at the bulk's places. This four-layer slab takes a slight (2×1) distortion, which is calculated and not a measured one. All that, and any count in its name, describes the surface as it was first made. A further search with nothing added, on learned potentials and then in DFT, found a rearranged form, which is the start here. Its energy against the first, in eV a cell, is -1.05 in r²SCAN+rVV10, -0.67 in RPBE and -0.69 in rev-vdW-DF2. Back bonds broken: 12 Si–Ti and 5 Si–Si. New ones: 1 Ti–Ti, 6 Si–Si and 7 Si–Ti. Atoms other than H, N, O, S and halogens that lie over 1.2 Å from the first places that they best match: 5 Si (up to 3.8 Å; 1 lifted, by up to 1.5) and 2 Ti (up to 3.9 Å). Its top, from which heights count, lies 1.5 Å above the first form's. A real surface needn't have this form.", "search": "Basin hopping with short anneals, on the learned potentials PET-MAD-XS and PET-MAD-S (1.6), which have no spin, tried 9,773 structures, with the added atoms on the surface, in its bonds and beneath it. From the lowest, 400 more were tried on another learned potential. The lowest from a search that began on the surface as it was first made was a start and a candidate too. The lowest structures at a neighbouring coverage (after a further search) and with other added elements were also tried here, first on a learned potential. The surface's own atoms could move, but none was added or lost. A structure didn't count if a molecule had come off, if two like added atoms had bonded, if one lay among the held atoms, or if it stood over 6 Å above the starting top. DFT calculated 22 of them and relaxed 12, with PET-MAD-S choosing the optimiser's steps. DFT ranked them without spin, apart from the few that had a search for lower states, and then tried 20 of the others again with spin. The lowest in this cell needn't be the real surface's form, nor one that it can reach.", "known_errors": "This surface's values haven't been checked against measurements. On elemental metals, r²SCAN+rVV10 overbound 14 measured adatoms by a mean 12% of their bonds (0.41 eV), and RPBE erred by 5%. Against nine measured enthalpies of reactions among main-group gases, the bare electronic energies were off by a mean 2% (0.16 eV) in r²SCAN+rVV10, 8% in RPBE, 5% in rev-vdW-DF2 and 2% in HSE06. Against four of tungsten's fluorides, which also lack spin–orbit coupling, r²SCAN+rVV10 overbound by a mean 7% (0.9 eV). Removal energies haven't been checked against measurements, and aren't etch rates. They can jump by several eV between coverages, with how well the hole heals. Of about 1,600 whose remaining atoms another calculation also reached, a fifth were over 10% lower with the rest in its lowest known form. RPBE's removal energies can be far below the others'. In one test each on Si, TiN and HfO₂, relaxing the slabs in RPBE at its own volume raised them by 1, 5 and 19% (up to 0.65 eV), which closed under a fifth of that difference. A second search, twice as hard and from another seed, ended over 0.05 eV a cell above or below the first in 3 of 78 plain overlayers, and in 33 of 76 rebuilt layers. Those 33 differed by a median 3% of the mean reaction energy (0.04 eV), and four by over 10%. On the same structures and one k-point, VASP differed from our DFT code by a mean 0.7% in both 173 reaction energies (0.01 eV) and 100 removal energies (0.03 eV). Lower structures can still have been missed. A rebuilt layer's shift of levels depends on the structure that its search ended in, which all the methods share. In 76 such layers a second search moved it by a mean 22% (0.24 eV) in r²SCAN+rVV10, and by up to 2 eV, with a change of sign. It moved 78 plain overlayers' shifts by a mean 4%, and seven of those by 0.05 to 0.5 eV.", "lowest_structure_in_r²SCAN+rVV10": "Back bonds broken in the cell: 17. Added atoms that lie beneath a neighbour: 0. Atoms other than H, N, O, S and halogens that lie over 1.2 Å from the starting places that they best match: 4 Si (up to 2.9 Å) and 2 Ti (up to 4.1 Å; 1 lifted by over 1.5 Å, and at most 2.4). New bonds among the surface's own atoms: 10 Si–Ti and 9 Si–Si. These changes count from the rearranged start. Of the back bonds of the surface as it was first made it breaks fewer (8), so some may only undo that rearrangement.", "reaction_energies_eV (negative is downhill)": [{"reaction": "1/2 Br₂(g) → Br(surface)", "mean_from_the_starting_surface": {"r²SCAN+rVV10": -2.12, "RPBE": -1.51, "rev-vdW-DF2": -2.0}, "methods_on_its_sign": "they agree", "mean_from_8_to_12_in_the_cell": {"r²SCAN+rVV10": -1.37, "RPBE": -0.61, "rev-vdW-DF2": -1.22}}, {"reaction": "Br(g) → Br(surface)", "mean_from_the_starting_surface": {"r²SCAN+rVV10": -3.28, "RPBE": -2.63, "rev-vdW-DF2": -3.24}, "methods_on_its_sign": "they agree"}, {"reaction": "HBr(g) → Br(surface) + 1/2 H₂(g)", "mean_from_the_starting_surface": {"r²SCAN+rVV10": -1.59, "RPBE": -1.04, "rev-vdW-DF2": -1.55}, "methods_on_its_sign": "they agree"}], "taking_off_an_atom": {"about": "The energy to take one atom of the surface into the gas, alone or with ligands from within 5 Å. PET-MAD-S ranked up to 12 unlike atoms that have enough within that reach, mostly with only their own and the nearest others, and DFT relaxed what the easiest of those left behind. That had no further search, so each value is an upper bound on its reaction's energy in this cell. A lone atom was taken from a modified site. Bonds and moves are net changes, since a like atom can drop into the hole. Only these products were tried.", "from_this_surface": [{"leaves_as": "TiBr(g)", "its_unpaired_electrons_in_r²SCAN+rVV10": 3, "energy_eV": {"r²SCAN+rVV10": 5.54, "RPBE": 4.77, "rev-vdW-DF2": 5.76}, "methods_on_the_sign": "they agree", "bonds_cut": {"Si–Ti": 2, "Ti–Br": 3}, "net_bonds_gained_by_the_rest": {"Si–Br": 1, "Si–Si": -1}, "its_ligands": "It had 1 of its 1 ligand already.", "atoms_tried": 8, "largest_move_of_the_rest_Å": 1.01}, {"leaves_as": "TiBr₄(g)", "its_unpaired_electrons_in_r²SCAN+rVV10": 0, "energy_eV": {"r²SCAN+rVV10": 1.49, "RPBE": -0.88, "rev-vdW-DF2": 1.48}, "methods_on_the_sign": "they disagree, though the two with dispersion agree", "bonds_cut": {"Si–Ti": 7, "Si–Br": 3, "Ti–Br": 2}, "net_bonds_gained_by_the_rest": {"Si–Si": 1, "Si–Br": -1}, "its_ligands": "It had 1 of its 4 ligands, and took 3 from other atoms.", "atoms_tried": 8, "largest_move_of_the_rest_Å": 1.8}, {"leaves_as": "SiBr₄(g)", "its_unpaired_electrons_in_r²SCAN+rVV10": 0, "energy_eV": {"r²SCAN+rVV10": 2.32, "RPBE": -0.05, "rev-vdW-DF2": 2.43}, "methods_on_the_sign": "they disagree, though the two with dispersion agree", "bonds_cut": {"Si–Ti": 4, "Si–Si": 3, "Si–Br": 2, "Ti–Br": 3}, "net_bonds_gained_by_the_rest": {"Si–Ti": -1, "Si–Si": 3, "Si–Br": -1}, "its_ligands": "It had 1 of its 4 ligands, and took 3 from other atoms.", "atoms_tried": 12, "largest_move_of_the_rest_Å": 1.64, "doubts": ["Some of these results are doubtful; see the notes after them."], "notes_on_the_results": {"doubts": ["It's magnetic in r²SCAN+rVV10 (0.9 μB over all atoms) but hardly or not at all in RPBE, so that may be r²SCAN's known excess of magnetism."]}}], "from_the_starting_surface": [{"leaves_as": "Ti(g)", "its_unpaired_electrons_in_r²SCAN+rVV10": 4, "energy_eV": {"r²SCAN+rVV10": 6.74, "RPBE": 6.46, "rev-vdW-DF2": 7.1}, "methods_on_the_sign": "they agree", "bonds_cut": {"Ti–Ti": 1, "Si–Ti": 6}, "atoms_tried": 8, "largest_move_of_the_rest_Å": 0.59}]}, "the_modified_layer": {"about": "All in r²SCAN+rVV10, as means over each group. For the surface's own atoms, two numbers are the values before and after the modification. Bonds are judged by distance. A back bond joins two of the starting surface's atoms, other than H and terminal groups, and counts as broken once it's 25% longer or another atom has gone into it. ICOHP (more negative for a stronger covalent bond, and not a bond energy) and the bond order ICOBI come from our DFT code's own, still provisional projection, and compare only between bonds of the same elements. Bader's charges are left out where their basins are in doubt. Löwdin's depend on the projection, and show only trends.", "added_atoms": [{"atoms": "4 Br, bonded to 1 Ti", "height_over_those_Å": 2.1, "Bader_charge_e": -0.53, "Löwdin_charge_e": -0.26, "Br–Ti": {"length_Å": 2.418, "ICOHP_eV": -3.87, "ICOBI": 0.83}}, {"atoms": "4 Br, bonded to 1 Si and 1 Ti", "height_over_those_Å": 1.97, "Bader_charge_e": -0.58, "Löwdin_charge_e": -0.12, "Br–Ti": {"length_Å": 2.763, "range_Å": [2.69, 2.89], "ICOHP_eV": -1.61, "ICOBI": 0.34}, "Br–Si": {"length_Å": 2.458, "range_Å": [2.36, 2.64], "ICOHP_eV": -3.63, "ICOBI": 0.52}}, {"atoms": "3 Br, bonded to 2 Ti", "height_over_those_Å": 1.42, "Bader_charge_e": -0.58, "Löwdin_charge_e": -0.23, "Br–Ti": {"length_Å": 2.619, "range_Å": [2.5, 2.93], "ICOHP_eV": -2.49, "ICOBI": 0.49}}, {"atoms": "1 Br, bonded to 1 Si", "height_over_those_Å": 2.02, "Bader_charge_e": -0.64, "Löwdin_charge_e": -0.13, "Br–Si": {"length_Å": 2.252, "ICOHP_eV": -5.89, "ICOBI": 0.84}}], "lowest_and_highest_added_atom_over_the_starting_top_Å": [0.03, 2.17], "mean_distance_to_the_nearest_like_added_atom_Å": {"Br": 3.5}, "the_surface's_atoms": [{"atoms": "5 Si, bonded to 1 Br of the added atoms", "rise_Å": -0.3, "Bader_charge_e": [-0.56, 0.02], "change_of_Löwdin_charge_e": 0.28, "back_bonds_an_atom": {"before": 5.0, "kept": 3.4, "broken": 1.6, "new": {"Si": 1.0, "Ti": 1.0}}, "kept_back_bonds": {"to": "Si, Ti", "length_Å": [2.565, 2.658], "ICOHP_eV": [-2.85, -2.2], "ICOBI": [0.508, 0.369]}}, {"atoms": "5 Ti, bonded to 1 Br of the added atoms", "rise_Å": 0.13, "Bader_charge_e": [1.23, 1.37], "change_of_Löwdin_charge_e": 0.0, "back_bonds_an_atom": {"before": 6.8, "kept": 6.0, "broken": 0.8, "new": {"Si": 2.2}}, "kept_back_bonds": {"to": "Si, Ti", "length_Å": [2.632, 2.733], "ICOHP_eV": [-1.88, -1.54], "ICOBI": [0.398, 0.31]}}, {"atoms": "1 Ti, bonded to 2 Br of the added atoms", "rise_Å": 0.06, "Bader_charge_e": [1.29, 1.39], "change_of_Löwdin_charge_e": -0.01, "back_bonds_an_atom": {"before": 6.0, "kept": 6.0, "new": {"Si": 1.0}}, "kept_back_bonds": {"to": "Si", "length_Å": [2.599, 2.663], "ICOHP_eV": [-2.11, -1.65], "ICOBI": [0.462, 0.333]}}, {"atoms": "1 Ti, bonded to 3 Br of the added atoms", "rise_Å": 0.24, "Bader_charge_e": [1.3, 1.39], "change_of_Löwdin_charge_e": 0.03, "back_bonds_an_atom": {"before": 7.0, "kept": 6.0, "broken": 1.0, "new": {"Si": 1.0}}, "kept_back_bonds": {"to": "Si", "length_Å": [2.672, 2.73], "ICOHP_eV": [-1.76, -1.47], "ICOBI": [0.376, 0.32]}}, {"atoms": "1 lifted Ti, bonded to 4 Br of the added atoms", "rise_Å": 2.37, "Bader_charge_e": [1.2, 1.62], "change_of_Löwdin_charge_e": 0.23, "back_bonds_an_atom": {"before": 7.0, "kept": 1.0, "broken": 6.0, "new": {"Si": 1.0}}, "kept_back_bonds": {"to": "Si", "length_Å": [2.591, 2.603], "ICOHP_eV": [-2.27, -2.13], "ICOBI": [0.476, 0.514]}}], "broken_back_bonds_in_the_cell": 17}, "levels_eV": {"work_function_before_and_after": {"r²SCAN+rVV10": [4.5, 5.4], "RPBE": [4.3, 5.13], "rev-vdW-DF2": [4.58, 5.4]}, "its_change": {"r²SCAN+rVV10": 0.9, "RPBE": 0.83, "rev-vdW-DF2": 0.82}}, "other_structures": {"others_that_r²SCAN+rVV10_relaxed_to_within_0.01_to_0.2_eV_a_cell": 4, "some_with_other_sites_or_bonds (which needn't be the next lowest)": [{"r²SCAN+rVV10_energy_above_this_one_eV_a_cell": 0.0, "added_atoms": "5 Br bonded to 1 Ti; 3 Br bonded to 1 Si and 1 Ti; 3 Br bonded to 2 Ti; 1 Br bonded to 1 Si. Broken bonds of the surface's own: 17. New ones: 19."}]}, "structure": {"about": "Relaxed in r²SCAN+rVV10, in Cartesian Å, and without its 48 deepest atoms.", "cell": [[12.547, 0.0, 0.0], [-1.763, 12.492, 0.0], [0.0, 0.0, 26.0]], "added": ["Br 3.27 1.36 12.15", "Br 2.18 5.67 11.22", "Br 4.35 11.77 11.04", "Br 0.22 2.59 11.02", "Br 5.19 4.02 10.98", "Br 9.26 1.13 10.87", "Br 5.33 8.19 10.85", "Br 8.62 5.19 10.83", "Br -0.84 6.94 10.65", "Br -0.81 11.29 10.61", "Br 8.66 9.73 10.60", "Br 1.84 9.12 10.01"], "others": ["Ti 2.72 3.22 10.75", "Si 5.29 11.47 9.01", "Ti 1.27 6.82 8.68", "Si 3.10 1.89 8.54", "Ti 10.32 10.16 8.53", "Ti 5.89 8.51 8.53", "Ti 0.45 2.34 8.52", "Ti 8.70 0.89 8.52", "Ti 9.33 5.45 8.52", "Ti 4.94 3.90 8.50", "Si 11.07 7.60 8.46", "Si -0.41 12.36 8.44", "Si 7.64 10.80 8.41", "Si 2.29 4.31 8.40", "Si 8.58 7.94 8.33", "Si 5.79 1.45 8.32", "Si 4.00 6.38 8.31", "Si -0.37 4.82 8.30", "Si 6.61 6.09 8.30", "Si 7.71 3.25 8.29", "Si 11.34 0.16 8.29", "Si 10.31 3.08 8.29", "Si 0.26 9.34 8.27", "Si 3.93 10.02 7.89", "Si 3.56 0.49 6.42", "Ti 4.55 12.42 6.35", "Si 1.83 5.69 6.35", "Ti 8.11 9.37 6.33", "Si 0.99 8.25 6.32", "Ti -0.04 10.94 6.32", "Ti 3.62 7.82 6.31", "Ti 11.66 6.25 6.31", "Si 7.22 11.99 6.29", "Ti 7.19 4.68 6.29", "Ti 10.75 1.58 6.28", "Si 10.80 8.85 6.27", "Si 0.00 3.62 6.26", "Si 4.47 5.20 6.26", "Si 0.94 1.06 6.26", "Si 8.95 6.76 6.25", "Si 5.41 2.61 6.25", "Si 8.07 2.05 6.25", "Ti 2.73 3.06 6.25", "Si 9.84 11.45 6.25", "Si 6.31 7.28 6.25", "Si 9.88 4.20 6.23", "Si 2.50 10.62 6.22", "Si 5.55 9.82 6.20"]}, "run_times": ["r²SCAN+rVV10 relaxation of the starting surface in our DFT code, with other functionals' single points, 2 runs (96 atoms): 1,681 to 2,673 s each on 16 vCPUs (AMD EPYC, Intel Xeon).", "r²SCAN+rVV10 relaxations of a gas in our DFT code, with other functionals' single points, 8 runs (1 to 5 atoms): 29 to 1,545 s each on 8 vCPUs (AMD EPYC, AMD EPYC 9755, Intel Xeon).", "r²SCAN+rVV10 relaxations with the treatment undone, in our DFT code (96 atoms): 176 s on 32 vCPUs (AMD EPYC 9755).", "r²SCAN+rVV10 relaxations of the surfaces that products leave behind, in our DFT code, with other functionals' single points, 2 runs (95 to 103 atoms): 4,772 to 8,992 s each on 32 vCPUs (Intel Xeon).", "basin hopping on the learned potentials PET-MAD-XS and PET-MAD-S (1.6), 5 runs (108 atoms): 1,824 to 2,985 s each on 16 vCPUs (AMD EPYC, Intel Xeon).", "random changes to structures, with no calculation, 2 runs: 7 to 8 s each on 4 vCPUs (AMD EPYC).", "relaxations with a learned potential, and not DFT, 5 runs (108 atoms): 1 to 29 s each on one shared H100.", "r²SCAN+rVV10 relaxations of a coverage's candidates in our DFT code, with other functionals' single points, 2 runs (108 atoms): 12,660 to 14,408 s each on 32 vCPUs (Intel Xeon).", "a look for atoms to remove, on the learned potential PET-MAD-S (1.6): 68 s on 32 vCPUs (AMD EPYC 9755)."]}